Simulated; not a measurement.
{"formula": "Sn3As2Te2S4", "space_group": "R-3m", "property": "effective masses", "method": {"name": "r²SCAN+rVV10 without spin–orbit coupling or phonons, as the bare bands' conductivity masses, averaged over each edge's carriers at 300 K", "program": "The DFT code and BoltzTraP2 26.3.1", "known_error": "In our tests against HSE06 with spin–orbit coupling, r²SCAN's mean masses were 8% off for the electrons of 12 semiconductors and 13% off for the holes of nine, which were mostly too light."}, "notes": ["A carrier's mass is the harmonic mean over directions.", "The distance to the next band is the least at one k-point, among the states within 0.1 eV of the edge.", "Spin–orbit coupling on its heavy atoms can change the masses markedly.", "Coordinates of k are in the reciprocal axes of the conventional cell.", "The remaining notes are on the crystal's structure and ground state.", "The ground state's two gaps alone don't show whether spin–orbit coupling has inverted the bands."], "caution": "Some of these results are doubtful; see the notes after them.", "structure": {"cell": {"a": 3.999, "c": 59.01}, "sites": [["Sn", "3a", 0, 0, 0], ["Sn", "6c", 0, 0, 0.2751], ["As", "6c", 0, 0, 0.4461], ["Te", "6c", 0, 0, 0.1939], ["S", "6c", 0, 0, 0.0856], ["S", "6c", 0, 0, 0.3622]], "relaxed_in": "r²SCAN+rVV10", "starting_structure": "a calculated one, made by putting other elements into a structure from the Materials Project or the Crystallography Open Database and relaxing it with the learned potential PET-OMat"}, "values": {"electron_mass_mₑ": 0.2, "electron_masses_by_direction_mₑ": {"in the ab plane": 0.25, "along c": 0.14}, "electron_density_of_states_mass_mₑ": 0.18, "effective_density_of_conduction_states_at_300_K_per_cm3": 1.9e+18, "conduction_bottom_at": "zone-boundary point k = (0, 0, 1.5)", "distance_to_the_next_conduction_band_eV": 0.4, "hole_mass_mₑ": 0.2, "hole_masses_by_direction_mₑ": {"in the ab plane": 0.18, "along c": 0.25}, "hole_density_of_states_mass_mₑ": 0.96, "effective_density_of_valence_states_at_300_K_per_cm3": 2.4e+19, "valence_top_at": "near k = (0.05, 0, 1)", "distance_to_the_next_valence_band_eV": 0.47}, "ground_state": {"method": "r²SCAN+rVV10", "program": "dft", "energy_above_hull_meV_per_atom": 87, "magnetic_order": "none"}, "notes_on_the_results": {"notes": ["The valence band comes within 0.02 eV of its top at a point near k = (0.02, 0.02, 1.5) too.", "Spin–orbit coupling may invert these bands, which would make these masses false.", "The remaining notes are on the crystal's structure and ground state.", "In r²SCAN+rVV10, a gap as narrow as this crystal's is often half the real one, or less."]}, "run_times": {"this_property": ["r²SCAN+rVV10 single point with band energies, 2 runs (11 atoms, 100 k-points): 6 s (bands at 1 k-point) and 17 s (bands at 30 k-points) on 4 vCPUs (AMD EPYC).", "r²SCAN+rVV10 single point with band energies, 5 runs (11 atoms, 100 k-points): from 11 s (bands at 157 k-points) to 21 s (bands at 320 k-points) on 16 vCPUs (AMD EPYC), summing to 88 s.", "BoltzTraP2, band interpolation and Boltzmann transport (11 atoms, 3 bands, 661 irreducible k-points): 19 s on 4 vCPUs (AMD EPYC).", "Together these used 26 vCPU-minutes."]}}